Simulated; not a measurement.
{"formula": "Rb2Li2SnO4", "space_group": "C2/m", "property": "Bader charges", "method": {"name": "r²SCAN, with Bader's analysis of the density", "program": "our DFT code", "known_error": "In our tests on over 100 crystals, our DFT code's and VASP's mean charges of an element differed by 0.01 e in the median, and by about 0.3 e at most, in perchlorates, where our DFT code's match a calculation with all the electrons."}, "notes": ["Sites are numbered by element in the order of the structure's list, and are given only where an element's atoms differ by 0.05 e or more.", "A Bader charge is not an oxidation state: in a salt it's usually smaller, and in an alloy it also counts how the atoms share the space.", "Our own script averages the atoms' charges, and gives any maximum of the density on a bond between two like atoms of a non-metal or metalloid to those atoms.", "The values leave out spin–orbit coupling.", "The remaining notes are on the crystal's structure and ground state.", "The gap in r²SCAN is typically 20 to 30% too narrow, by our tests."], "values": {"mean_charges_e": {"Rb": 0.82, "Li": 0.87, "Sn": 2.41, "O": -1.45}, "charges_of_unlike_sites_e": {"O1": -1.49, "O2": -1.4}, "mean_basin_volumes_Å3": {"Rb": 21.9, "Li": 2.8, "Sn": 10.7, "O": 15.6}}, "structure": {"cell": {"a": 12.105, "b": 3.321, "c": 6.436, "beta": 109.05}, "sites": [["Rb", "4i", 0.1408, 0, 0.5618], ["Li", "4i", 0.3194, 0, 0.0142], ["Sn", "2a", 0, 0, 0], ["O", "4i", 0.181, 0, 0.1248], ["O", "4i", 0.4833, 0, 0.204]], "relaxed_in": "r²SCAN", "starting_structure": "a calculated one from the Alexandria database"}, "ground_state": {"method": "r²SCAN", "program": "our DFT code", "energy_above_hull_meV_per_atom": 18, "magnetic_order": "none"}, "run_times": {"this_property": ["Our DFT code, r²SCAN single point with Bader charges (9 atoms, 360 k-points): 21 s on 4 vCPUs (Intel Xeon)."]}}